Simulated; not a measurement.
{"formula": "BaAu5Ga2", "space_group": "Pnma", "property": "relaxed structure and formation energy", "method": {"name": "r²SCAN", "program": "dft", "known_error": "On alloys and other crystals with few anions or none in our tests, it missed measured formation enthalpies by 0.05 eV per atom and volumes by 1.5% on average. Its competing phases and elements may have used any of our builds. Put on one zero, their energies agreed within 0.13 meV per atom in nine of ten, but about one magnetic run in fifty ended in another state."}, "notes": ["A learned potential took the relaxation's first steps, and DFT finished it. No distortion of lower symmetry was looked for, except any that an order of spins or orbitals brings, so the crystal may be unstable against one.", "The values with spin–orbit coupling rest on a further run, with no atom moved. All the others leave it out.", "The hull is built from a list of measured and predicted phases of these elements, in the same method. Most of those were relaxed by a learned potential and then loosely by DFT, which in a few left the potential's cell as it was.", "In our tests the cohesive energies of 22 transition metals missed by 0.4 eV per atom on average, and a compound carries its elements' errors in proportion.", "The states at the Fermi level are averaged over about 0.1 eV.", "A label such as Au1 counts that element's sites, in the structure's order.", "The formation energy is relative to bcc Ba, fcc Au and α-Ga."], "structure": {"cell": {"a": 9.086, "b": 7.198, "c": 10.142}, "sites": [["Ba", "4c", 0.2466, 0.25, 0.1246], ["Au", "4c", 0.2008, 0.25, 0.7322], ["Au", "8d", 0.0586, 0.5433, 0.3649], ["Au", "8d", 0.1053, 0.5554, 0.8966], ["Ga", "4c", 0.1495, 0.25, 0.4776], ["Ga", "4c", 0.4504, 0.25, 0.6229]], "relaxed_in": "r²SCAN", "before_relaxation": {"source": "a guess, made by putting other elements into another crystal's structure, and relaxing or resizing it with learned potentials", "space_group": "Pnma", "cell": {"a": 9.077, "b": 7.198, "c": 10.152}, "sites": [["Ba", "4c", 0.2461, 0.25, 0.1226], ["Au", "4c", 0.2002, 0.25, 0.73], ["Au", "8d", 0.0602, 0.5411, 0.3626], ["Au", "8d", 0.1066, 0.5532, 0.8968], ["Ga", "4c", 0.1491, 0.25, 0.478], ["Ga", "4c", 0.4505, 0.25, 0.6201]]}}, "values": {"formation_energy_eV_per_atom": -0.511, "energy_above_hull_meV_per_atom": 0, "cohesive_energy_eV_per_atom": 3.62, "band_gap_eV": 0.0, "states_at_fermi_level_per_eV_per_atom": 0.31, "unenhanced_sommerfeld_coefficient_mJ_per_K2_per_mol_of_atoms": 0.74, "density_g_per_cm3": 12.63, "volume_Å3_per_atom": 20.73, "magnetic_order": "none", "formation_energy_with_spin_orbit_eV_per_atom": -0.515, "band_gap_with_spin_orbit_eV": 0.0, "states_at_fermi_level_with_spin_orbit_per_eV_per_atom": 0.32, "dimensions_of_bonding": 3, "is_polar": false, "nearest_neighbours_Å": {"Au–Ga": 2.53, "Ba–Au": 3.37}, "neighbours": {"Ba": "14 Au at 3.37 to 3.79 Å and 3 Ga (1 at 3.68, 1 at 3.69 and 1 at 3.80 Å)", "Au1": "3 Ga (1 at 2.53, 1 at 2.62 and 1 at 2.71 Å), 6 Au (2 at 2.89, 2 at 2.96 and 2 at 2.97 Å) and 2 Ba at 3.79 Å", "Au2": "3 Ga (1 at 2.54, 1 at 2.87 and 1 at 2.89 Å), 6 Au at 2.96 to 3.15 Å and 3 Ba (1 at 3.50, 1 at 3.54 and 1 at 3.65 Å)", "Au3": "3 Ga (1 at 2.62, 1 at 2.74 and 1 at 2.76 Å), 5 Au at 2.80 to 3.15 Å and 3 Ba (1 at 3.37, 1 at 3.44 and 1 at 3.50 Å)", "Ga1": "7 Au at 2.54 to 2.89 Å, 1 Ga at 3.11 Å and 2 Ba at 3.69 and 3.80 Å", "Ga2": "8 Au at 2.53 to 2.87 Å, 1 Ga at 3.11 Å and 1 Ba at 3.68 Å"}, "lowest_mixture_of_other_formulas": [{"formula": "BaAu5Ga3", "space_group": "Cmcm", "share_of_atoms": 0.75, "formation_energy_eV_per_atom": -0.451, "structure_is_from": "Alexandria"}, {"formula": "BaAu5", "space_group": "P6/mmm", "share_of_atoms": 0.25, "formation_energy_eV_per_atom": -0.486, "structure_is_from": "the Materials Project"}], "energy_above_that_mixture_meV_per_atom": -52}, "notes_on_the_results": {"notes": ["Learned potentials relaxed some other structures of this formula and put them higher, and DFT didn't calculate them. The nearest is in space group Immm, and is estimated to lie about 75 meV per atom higher.", "The relaxed crystal is itself among the listed phases, one built by analogy with a form of BaAu₅Ge₂.", "No lower state came from starting with parallel spins."]}, "run_times": {"relaxation_and_ground_state": ["The learned potential PET-MAD, first guess at the structure, which DFT may not use (32 atoms): 17 s on 4 vCPUs (AMD EPYC).", "r²SCAN single point (32 atoms, 16 k-points, spin-polarised): 2.0 min on 4 vCPUs (Intel Xeon).", "r²SCAN single point, 4 runs (32 atoms): from 11 s (54 k-points, light settings) to 48 s (54 k-points, spin-polarised, light settings) on 16 vCPUs (Intel Xeon), summing to 2.1 min.", "r²SCAN relaxation (32 atoms, 72 k-points, 6 steps): 55 s on 16 vCPUs (Intel Xeon).", "r²SCAN single point with band energies (32 atoms, 72 k-points, bands at 90 k-points): 93 s on 16 vCPUs (Intel Xeon).", "r²SCAN single point with density of states (32 atoms, 36 k-points, 288-point k-mesh for the density of states): 97 s on 16 vCPUs (Intel Xeon).", "r²SCAN+SOC single point with density of states (32 atoms, 36 k-points, 288-point k-mesh for the density of states): 5.3 min on 16 vCPUs (Intel Xeon).", "Together these used 3.2 vCPU-hours."]}}